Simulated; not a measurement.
{"series": "A molecule breaks one of a surface atom's bonds (the proton's relay: none; the surface: α-quartz SiO₂(0001) with 9.7 geminal silanols per nm²; the site: 1; the bond: to OH; the atom's end groups: (OH)₂; the atom's bonds to the solid: 2)", "what_changes": "the etchant", "about": "These values are gathered from the members' own records, and the series may have further members that aren't given here. A pair of members is compared in the methods that have both. The methods disagree on it if two put it in opposite orders, each by more than any stated margin, and it's otherwise too close to tell if one is within that margin. Signs are counted likewise. A percentage is null where the mean size is within the margin. Agreement between methods doesn't show that they're right.", "quantities": [{"quantity": "the barrier from the lowest earlier minimum on the surface to the saddle, in eV", "methods_and_checks": ["Plane-wave PAW DFT on slabs in the DFT code, with no zero-point terms. A learned potential proposed the structures, r²SCAN+rVV10 converged them, and any other method is a single point on those. Where 17 saddles from the same search were set against experiments, mostly for small molecules on silicon and metals, r²SCAN+rVV10's energy from the gas was off by 0.38 eV on average (70% of their mean size), and too low in 16. Against seven measured activation energies of eliminations from silanes, halodisilanes and germanes in the gas, r²SCAN+rVV10 with zero-point terms was off by 0.18 eV on average (8%), and missed our mark on the changes between like reactions (0.28 eV off, or about 100% of their mean size). On those molecules ωB97M-V (7%) and CCSD(T) (5%) met our marks. The highest step of one atom's removal didn't predict the measured activation energies of eight whole etches of Si and SiO₂, and missed our mark. Three of those, all by halogens or their atoms, had a stage for which no path to a stable product was found, and the other five were off by 0.8 eV on average (about 80%). RPBE has no dispersion term, so can put a state that dispersion binds, as it does a large adsorbed molecule, far too high. The methods' agreement is therefore also counted without it. A value “on a cluster” is a hybrid's on the slab, corrected to the named method on a cluster that is cut from it, and so isn't independent of that hybrid's."], "members": [{"member": "COF₂", "r²SCAN+rVV10": 1.06, "CCSD(T) on a cluster": 1.38, "HSE06-D3(BJ)": 1.18, "rev-vdW-DF2": 1.0, "RPBE": 1.35, "ωB97M-V": 1.24}, {"member": "FNO", "note": "Its own record lists a doubt.", "r²SCAN+rVV10": 0.55, "CCSD(T) on a cluster": 0.71, "HSE06-D3(BJ)": 0.64, "rev-vdW-DF2": 0.56, "RPBE": 0.82, "ωB97M-V": 0.71}, {"member": "HBr", "r²SCAN+rVV10": 0.98, "CCSD(T) on a cluster": 1.12, "HSE06-D3(BJ)": 0.97, "rev-vdW-DF2": 0.99, "RPBE": 1.18, "ωB97M-V": 1.01}, {"member": "HCl", "note": "Its own record lists a doubt. Its saddle is very loose, or another motion's.", "r²SCAN+rVV10": 1.01, "CCSD(T) on a cluster": 1.09, "HSE06-D3(BJ)": 1.04, "rev-vdW-DF2": 1.08, "RPBE": 1.3, "ωB97M-V": 0.97}, {"member": "HF", "r²SCAN+rVV10": 1.04, "CCSD(T) on a cluster": 1.25, "HSE06-D3(BJ)": 1.14, "rev-vdW-DF2": 1.02, "RPBE": 1.21, "ωB97M-V": 1.12}, {"member": "HI", "note": "Only a later part of the step has a saddle."}, {"member": "SF₄", "r²SCAN+rVV10": 0.91, "CCSD(T) on a cluster": 1.1, "HSE06-D3(BJ)": 0.99, "rev-vdW-DF2": 0.92, "RPBE": 1.24, "ωB97M-V": 1.01}], "agreement": {"margin": 0.03, "all methods but CCSD(T) on a cluster and RPBE": {"on_each_member's_sign": {"agree": 6, "disagree": 0}, "on_each_pair's_order": {"agree": 7, "disagree": 4, "too_close_to_tell": 4}}, "all methods": {"on_each_member's_sign": {"agree": 6, "disagree": 0}, "on_each_pair's_order": {"agree": 6, "disagree": 5, "too_close_to_tell": 4}}, "HSE06-D3(BJ) against r²SCAN+rVV10": {"on_each_member's_sign": {"agree": 6, "disagree": 0}, "on_each_pair's_order": {"agree": 11, "disagree": 0, "too_close_to_tell": 4}, "mean_difference": 0.0683, "mean_absolute_difference_as_percent_of_the_mean_size": 7.7, "mean_absolute_difference_in_changes_between_members_as_percent_of_their_mean_size": 29.3}, "rev-vdW-DF2 against r²SCAN+rVV10": {"on_each_member's_sign": {"agree": 6, "disagree": 0}, "on_each_pair's_order": {"agree": 9, "disagree": 1, "too_close_to_tell": 5}, "mean_difference": 0.00333, "mean_absolute_difference_as_percent_of_the_mean_size": 3.2, "mean_absolute_difference_in_changes_between_members_as_percent_of_their_mean_size": 24.9}, "ωB97M-V against r²SCAN+rVV10": {"on_each_member's_sign": {"agree": 6, "disagree": 0}, "on_each_pair's_order": {"agree": 10, "disagree": 1, "too_close_to_tell": 4}, "mean_difference": 0.085, "mean_absolute_difference_as_percent_of_the_mean_size": 10.6, "mean_absolute_difference_in_changes_between_members_as_percent_of_their_mean_size": 50.8}, "CCSD(T) on a cluster against r²SCAN+rVV10": {"on_each_member's_sign": {"agree": 6, "disagree": 0}, "on_each_pair's_order": {"agree": 10, "disagree": 0, "too_close_to_tell": 5}, "mean_difference": 0.183, "mean_absolute_difference_as_percent_of_the_mean_size": 19.8, "mean_absolute_difference_in_changes_between_members_as_percent_of_their_mean_size": 48.5}, "RPBE against r²SCAN+rVV10": {"on_each_member's_sign": {"agree": 6, "disagree": 0}, "on_each_pair's_order": {"agree": 9, "disagree": 1, "too_close_to_tell": 5}, "mean_difference": 0.258, "mean_absolute_difference_as_percent_of_the_mean_size": 27.9, "mean_absolute_difference_in_changes_between_members_as_percent_of_their_mean_size": 36.7}}}, {"quantity": "the largest rise on the whole way from the reactants to the products, any desorption included, in eV", "methods_and_checks": ["Plane-wave PAW DFT on slabs in the DFT code, with no zero-point terms. A learned potential proposed the structures, r²SCAN+rVV10 converged them, and any other method is a single point on those. Where 17 saddles from the same search were set against experiments, mostly for small molecules on silicon and metals, r²SCAN+rVV10's energy from the gas was off by 0.38 eV on average (70% of their mean size), and too low in 16. Against seven measured activation energies of eliminations from silanes, halodisilanes and germanes in the gas, r²SCAN+rVV10 with zero-point terms was off by 0.18 eV on average (8%), and missed our mark on the changes between like reactions (0.28 eV off, or about 100% of their mean size). On those molecules ωB97M-V (7%) and CCSD(T) (5%) met our marks. The highest step of one atom's removal didn't predict the measured activation energies of eight whole etches of Si and SiO₂, and missed our mark. Three of those, all by halogens or their atoms, had a stage for which no path to a stable product was found, and the other five were off by 0.8 eV on average (about 80%). RPBE has no dispersion term, so can put a state that dispersion binds, as it does a large adsorbed molecule, far too high. The methods' agreement is therefore also counted without it. A value “on a cluster” is a hybrid's on the slab, corrected to the named method on a cluster that is cut from it, and so isn't independent of that hybrid's."], "members": [{"member": "COF₂", "r²SCAN+rVV10": 1.06, "CCSD(T) on a cluster": 1.38, "HSE06-D3(BJ)": 1.18, "rev-vdW-DF2": 1.0, "RPBE": 1.48, "ωB97M-V": 1.24}, {"member": "FNO", "note": "Its own record lists a doubt.", "r²SCAN+rVV10": 0.55, "CCSD(T) on a cluster": 0.71, "HSE06-D3(BJ)": 0.64, "rev-vdW-DF2": 0.56, "RPBE": 0.91, "ωB97M-V": 0.71}, {"member": "HBr", "r²SCAN+rVV10": 0.98, "CCSD(T) on a cluster": 1.12, "HSE06-D3(BJ)": 0.97, "rev-vdW-DF2": 0.99, "RPBE": 1.28, "ωB97M-V": 1.01}, {"member": "HCl", "note": "Its own record lists a doubt. Its saddle is very loose, or another motion's.", "r²SCAN+rVV10": 1.01, "CCSD(T) on a cluster": 1.09, "HSE06-D3(BJ)": 1.04, "rev-vdW-DF2": 1.08, "RPBE": 1.3, "ωB97M-V": 0.97}, {"member": "HF", "r²SCAN+rVV10": 1.04, "CCSD(T) on a cluster": 1.25, "HSE06-D3(BJ)": 1.14, "rev-vdW-DF2": 1.02, "RPBE": 1.21, "ωB97M-V": 1.12}, {"member": "HI", "note": "Only a later part of the step has a saddle."}, {"member": "SF₄", "r²SCAN+rVV10": 0.91, "CCSD(T) on a cluster": 1.1, "HSE06-D3(BJ)": 0.99, "rev-vdW-DF2": 0.92, "RPBE": 1.37, "ωB97M-V": 1.01}], "agreement": {"margin": 0.03, "all methods but CCSD(T) on a cluster and RPBE": {"on_each_member's_sign": {"agree": 6, "disagree": 0}, "on_each_pair's_order": {"agree": 7, "disagree": 4, "too_close_to_tell": 4}}, "all methods": {"on_each_member's_sign": {"agree": 6, "disagree": 0}, "on_each_pair's_order": {"agree": 6, "disagree": 7, "too_close_to_tell": 2}}, "HSE06-D3(BJ) against r²SCAN+rVV10": {"on_each_member's_sign": {"agree": 6, "disagree": 0}, "on_each_pair's_order": {"agree": 11, "disagree": 0, "too_close_to_tell": 4}, "mean_difference": 0.0683, "mean_absolute_difference_as_percent_of_the_mean_size": 7.7, "mean_absolute_difference_in_changes_between_members_as_percent_of_their_mean_size": 29.3}, "rev-vdW-DF2 against r²SCAN+rVV10": {"on_each_member's_sign": {"agree": 6, "disagree": 0}, "on_each_pair's_order": {"agree": 9, "disagree": 1, "too_close_to_tell": 5}, "mean_difference": 0.00333, "mean_absolute_difference_as_percent_of_the_mean_size": 3.2, "mean_absolute_difference_in_changes_between_members_as_percent_of_their_mean_size": 24.9}, "ωB97M-V against r²SCAN+rVV10": {"on_each_member's_sign": {"agree": 6, "disagree": 0}, "on_each_pair's_order": {"agree": 10, "disagree": 1, "too_close_to_tell": 4}, "mean_difference": 0.085, "mean_absolute_difference_as_percent_of_the_mean_size": 10.6, "mean_absolute_difference_in_changes_between_members_as_percent_of_their_mean_size": 50.8}, "CCSD(T) on a cluster against r²SCAN+rVV10": {"on_each_member's_sign": {"agree": 6, "disagree": 0}, "on_each_pair's_order": {"agree": 10, "disagree": 0, "too_close_to_tell": 5}, "mean_difference": 0.183, "mean_absolute_difference_as_percent_of_the_mean_size": 19.8, "mean_absolute_difference_in_changes_between_members_as_percent_of_their_mean_size": 48.5}, "RPBE against r²SCAN+rVV10": {"on_each_member's_sign": {"agree": 6, "disagree": 0}, "on_each_pair's_order": {"agree": 8, "disagree": 4, "too_close_to_tell": 3}, "mean_difference": 0.333, "mean_absolute_difference_as_percent_of_the_mean_size": 36.0, "mean_absolute_difference_in_changes_between_members_as_percent_of_their_mean_size": 64.0}}}, {"quantity": "the saddle's energy from the gas, in eV", "methods_and_checks": ["Plane-wave PAW DFT on slabs in the DFT code, with no zero-point terms. A learned potential proposed the structures, r²SCAN+rVV10 converged them, and any other method is a single point on those. Where 17 saddles from the same search were set against experiments, mostly for small molecules on silicon and metals, r²SCAN+rVV10's energy from the gas was off by 0.38 eV on average (70% of their mean size), and too low in 16. Against seven measured activation energies of eliminations from silanes, halodisilanes and germanes in the gas, r²SCAN+rVV10 with zero-point terms was off by 0.18 eV on average (8%), and missed our mark on the changes between like reactions (0.28 eV off, or about 100% of their mean size). On those molecules ωB97M-V (7%) and CCSD(T) (5%) met our marks. The highest step of one atom's removal didn't predict the measured activation energies of eight whole etches of Si and SiO₂, and missed our mark. Three of those, all by halogens or their atoms, had a stage for which no path to a stable product was found, and the other five were off by 0.8 eV on average (about 80%). RPBE has no dispersion term, so can put a state that dispersion binds, as it does a large adsorbed molecule, far too high. The methods' agreement is therefore also counted without it. A value “on a cluster” is a hybrid's on the slab, corrected to the named method on a cluster that is cut from it, and so isn't independent of that hybrid's."], "members": [{"member": "COF₂", "r²SCAN+rVV10": 0.71, "CCSD(T) on a cluster": 1.05, "HSE06-D3(BJ)": 0.93, "rev-vdW-DF2": 0.76, "RPBE": 1.48, "ωB97M-V": 0.91}, {"member": "FNO", "note": "Its own record lists a doubt.", "r²SCAN+rVV10": 0.22, "CCSD(T) on a cluster": 0.42, "HSE06-D3(BJ)": 0.45, "rev-vdW-DF2": 0.33, "RPBE": 0.91, "ωB97M-V": 0.43}, {"member": "HBr", "r²SCAN+rVV10": 0.7, "CCSD(T) on a cluster": 0.87, "HSE06-D3(BJ)": 0.7, "rev-vdW-DF2": 0.78, "RPBE": 1.28, "ωB97M-V": 0.75}, {"member": "HCl", "note": "Its own record lists a doubt. Its saddle is very loose, or another motion's.", "r²SCAN+rVV10": 0.7, "CCSD(T) on a cluster": 0.91, "HSE06-D3(BJ)": 0.71, "rev-vdW-DF2": 0.78, "RPBE": 1.28, "ωB97M-V": 0.78}, {"member": "HF", "r²SCAN+rVV10": 0.46, "CCSD(T) on a cluster": 0.8, "HSE06-D3(BJ)": 0.59, "rev-vdW-DF2": 0.48, "RPBE": 0.92, "ωB97M-V": 0.66}, {"member": "HI", "note": "Only a later part of the step has a saddle."}, {"member": "SF₄", "r²SCAN+rVV10": 0.59, "CCSD(T) on a cluster": 0.83, "HSE06-D3(BJ)": 0.74, "rev-vdW-DF2": 0.68, "RPBE": 1.37, "ωB97M-V": 0.71}], "agreement": {"margin": 0.03, "all methods but CCSD(T) on a cluster and RPBE": {"on_each_member's_sign": {"agree": 6, "disagree": 0}, "on_each_pair's_order": {"agree": 10, "disagree": 1, "too_close_to_tell": 4}}, "all methods": {"on_each_member's_sign": {"agree": 6, "disagree": 0}, "on_each_pair's_order": {"agree": 8, "disagree": 2, "too_close_to_tell": 5}}, "HSE06-D3(BJ) against r²SCAN+rVV10": {"on_each_member's_sign": {"agree": 6, "disagree": 0}, "on_each_pair's_order": {"agree": 10, "disagree": 1, "too_close_to_tell": 4}, "mean_difference": 0.123, "mean_absolute_difference_as_percent_of_the_mean_size": 21.9, "mean_absolute_difference_in_changes_between_members_as_percent_of_their_mean_size": 54.9}, "rev-vdW-DF2 against r²SCAN+rVV10": {"on_each_member's_sign": {"agree": 6, "disagree": 0}, "on_each_pair's_order": {"agree": 12, "disagree": 0, "too_close_to_tell": 3}, "mean_difference": 0.0717, "mean_absolute_difference_as_percent_of_the_mean_size": 12.7, "mean_absolute_difference_in_changes_between_members_as_percent_of_their_mean_size": 17.4}, "ωB97M-V against r²SCAN+rVV10": {"on_each_member's_sign": {"agree": 6, "disagree": 0}, "on_each_pair's_order": {"agree": 12, "disagree": 0, "too_close_to_tell": 3}, "mean_difference": 0.143, "mean_absolute_difference_as_percent_of_the_mean_size": 25.4, "mean_absolute_difference_in_changes_between_members_as_percent_of_their_mean_size": 37.8}, "CCSD(T) on a cluster against r²SCAN+rVV10": {"on_each_member's_sign": {"agree": 6, "disagree": 0}, "on_each_pair's_order": {"agree": 11, "disagree": 0, "too_close_to_tell": 4}, "mean_difference": 0.25, "mean_absolute_difference_as_percent_of_the_mean_size": 44.4, "mean_absolute_difference_in_changes_between_members_as_percent_of_their_mean_size": 39.6}, "RPBE against r²SCAN+rVV10": {"on_each_member's_sign": {"agree": 6, "disagree": 0}, "on_each_pair's_order": {"agree": 9, "disagree": 2, "too_close_to_tell": 4}, "mean_difference": 0.643, "mean_absolute_difference_as_percent_of_the_mean_size": 114.2, "mean_absolute_difference_in_changes_between_members_as_percent_of_their_mean_size": 69.5}}}, {"quantity": "the adsorption energy, in eV", "methods_and_checks": ["Plane-wave PAW DFT on slabs in the DFT code, with no zero-point terms. A learned potential proposed the structures, r²SCAN+rVV10 converged them, and any other method is a single point on those. Where 17 saddles from the same search were set against experiments, mostly for small molecules on silicon and metals, r²SCAN+rVV10's energy from the gas was off by 0.38 eV on average (70% of their mean size), and too low in 16. Against seven measured activation energies of eliminations from silanes, halodisilanes and germanes in the gas, r²SCAN+rVV10 with zero-point terms was off by 0.18 eV on average (8%), and missed our mark on the changes between like reactions (0.28 eV off, or about 100% of their mean size). On those molecules ωB97M-V (7%) and CCSD(T) (5%) met our marks. The highest step of one atom's removal didn't predict the measured activation energies of eight whole etches of Si and SiO₂, and missed our mark. Three of those, all by halogens or their atoms, had a stage for which no path to a stable product was found, and the other five were off by 0.8 eV on average (about 80%). RPBE has no dispersion term, so can put a state that dispersion binds, as it does a large adsorbed molecule, far too high. The methods' agreement is therefore also counted without it. A value “on a cluster” is a hybrid's on the slab, corrected to the named method on a cluster that is cut from it, and so isn't independent of that hybrid's."], "members": [{"member": "COF₂", "r²SCAN+rVV10": -0.35, "CCSD(T) on a cluster": -0.32, "HSE06-D3(BJ)": -0.25, "rev-vdW-DF2": -0.24, "RPBE": 0.13, "ωB97M-V": -0.33}, {"member": "FNO", "note": "Its own record lists a doubt.", "r²SCAN+rVV10": -0.34, "CCSD(T) on a cluster": -0.29, "HSE06-D3(BJ)": -0.19, "rev-vdW-DF2": -0.23, "RPBE": 0.09, "ωB97M-V": -0.28}, {"member": "HBr", "r²SCAN+rVV10": -0.28, "CCSD(T) on a cluster": -0.25, "HSE06-D3(BJ)": -0.27, "rev-vdW-DF2": -0.21, "RPBE": 0.1, "ωB97M-V": -0.26}, {"member": "HCl", "note": "Its own record lists a doubt.", "r²SCAN+rVV10": -0.31, "CCSD(T) on a cluster": -0.18, "HSE06-D3(BJ)": -0.33, "rev-vdW-DF2": -0.29, "RPBE": -0.02, "ωB97M-V": -0.19}, {"member": "HF", "r²SCAN+rVV10": -0.58, "CCSD(T) on a cluster": -0.44, "HSE06-D3(BJ)": -0.55, "rev-vdW-DF2": -0.55, "RPBE": -0.29, "ωB97M-V": -0.46}, {"member": "HI", "note": "Its own record lists a doubt. Its path starts with one bond already parted, for which no saddle was located.", "r²SCAN+rVV10": -0.25, "CCSD(T) on a cluster": -0.24, "HSE06-D3(BJ)": -0.28, "rev-vdW-DF2": -0.2, "RPBE": 0.13, "ωB97M-V": -0.25}, {"member": "SF₄", "r²SCAN+rVV10": -0.33, "CCSD(T) on a cluster": -0.28, "HSE06-D3(BJ)": -0.25, "rev-vdW-DF2": -0.24, "RPBE": 0.13, "ωB97M-V": -0.3}], "agreement": {"margin": 0.03, "all methods but CCSD(T) on a cluster and RPBE": {"on_each_member's_sign": {"agree": 7, "disagree": 0}, "on_each_pair's_order": {"agree": 6, "disagree": 7, "too_close_to_tell": 8}}, "all methods": {"on_each_member's_sign": {"agree": 1, "disagree": 5, "too_close_to_tell": 1}, "on_each_pair's_order": {"agree": 6, "disagree": 9, "too_close_to_tell": 6}}, "HSE06-D3(BJ) against r²SCAN+rVV10": {"on_each_member's_sign": {"agree": 7, "disagree": 0}, "on_each_pair's_order": {"agree": 7, "disagree": 3, "too_close_to_tell": 11}, "mean_difference": 0.0457, "mean_absolute_difference_as_percent_of_the_mean_size": 17.2, "mean_absolute_difference_in_changes_between_members_as_percent_of_their_mean_size": 73.3}, "rev-vdW-DF2 against r²SCAN+rVV10": {"on_each_member's_sign": {"agree": 7, "disagree": 0}, "on_each_pair's_order": {"agree": 9, "disagree": 1, "too_close_to_tell": 11}, "mean_difference": 0.0686, "mean_absolute_difference_as_percent_of_the_mean_size": 19.7, "mean_absolute_difference_in_changes_between_members_as_percent_of_their_mean_size": 40.5}, "ωB97M-V against r²SCAN+rVV10": {"on_each_member's_sign": {"agree": 7, "disagree": 0}, "on_each_pair's_order": {"agree": 11, "disagree": 1, "too_close_to_tell": 9}, "mean_difference": 0.0529, "mean_absolute_difference_as_percent_of_the_mean_size": 15.2, "mean_absolute_difference_in_changes_between_members_as_percent_of_their_mean_size": 51.7}, "CCSD(T) on a cluster against r²SCAN+rVV10": {"on_each_member's_sign": {"agree": 7, "disagree": 0}, "on_each_pair's_order": {"agree": 12, "disagree": 1, "too_close_to_tell": 8}, "mean_difference": 0.0629, "mean_absolute_difference_as_percent_of_the_mean_size": 18.0, "mean_absolute_difference_in_changes_between_members_as_percent_of_their_mean_size": 52.6}, "RPBE against r²SCAN+rVV10": {"on_each_member's_sign": {"agree": 1, "disagree": 5, "too_close_to_tell": 1}, "on_each_pair's_order": {"agree": 8, "disagree": 1, "too_close_to_tell": 12}, "mean_difference": 0.387, "mean_absolute_difference_as_percent_of_the_mean_size": 111.1, "mean_absolute_difference_in_changes_between_members_as_percent_of_their_mean_size": 82.8}}}, {"quantity": "the reaction energy, in eV", "methods_and_checks": ["Plane-wave PAW DFT on slabs in the DFT code, with no zero-point terms. A learned potential proposed the structures, r²SCAN+rVV10 converged them, and any other method is a single point on those. Where 17 saddles from the same search were set against experiments, mostly for small molecules on silicon and metals, r²SCAN+rVV10's energy from the gas was off by 0.38 eV on average (70% of their mean size), and too low in 16. Against seven measured activation energies of eliminations from silanes, halodisilanes and germanes in the gas, r²SCAN+rVV10 with zero-point terms was off by 0.18 eV on average (8%), and missed our mark on the changes between like reactions (0.28 eV off, or about 100% of their mean size). On those molecules ωB97M-V (7%) and CCSD(T) (5%) met our marks. The highest step of one atom's removal didn't predict the measured activation energies of eight whole etches of Si and SiO₂, and missed our mark. Three of those, all by halogens or their atoms, had a stage for which no path to a stable product was found, and the other five were off by 0.8 eV on average (about 80%). RPBE has no dispersion term, so can put a state that dispersion binds, as it does a large adsorbed molecule, far too high. The methods' agreement is therefore also counted without it. A value “on a cluster” is a hybrid's on the slab, corrected to the named method on a cluster that is cut from it, and so isn't independent of that hybrid's."], "members": [{"member": "COF₂", "r²SCAN+rVV10": -0.49, "CCSD(T) on a cluster": -0.5, "HSE06-D3(BJ)": -0.47, "rev-vdW-DF2": -0.45, "RPBE": -0.55, "ωB97M-V": -0.47}, {"member": "FNO", "note": "Its own record lists a doubt. It's to the lowest product found. The path's own is -0.20 eV in r²SCAN+rVV10.", "r²SCAN+rVV10": -0.3, "CCSD(T) on a cluster": -0.35, "HSE06-D3(BJ)": -0.35, "rev-vdW-DF2": -0.24, "RPBE": -0.33, "ωB97M-V": -0.32}, {"member": "HBr", "r²SCAN+rVV10": 0.56, "CCSD(T) on a cluster": 0.59, "HSE06-D3(BJ)": 0.45, "rev-vdW-DF2": 0.56, "RPBE": 0.59, "ωB97M-V": 0.56}, {"member": "HCl", "note": "Its own record lists a doubt.", "r²SCAN+rVV10": 0.48, "CCSD(T) on a cluster": 0.52, "HSE06-D3(BJ)": 0.41, "rev-vdW-DF2": 0.48, "RPBE": 0.48, "ωB97M-V": 0.48}, {"member": "HF", "note": "It's to the lowest product found. The path's own is -0.02 eV in r²SCAN+rVV10.", "r²SCAN+rVV10": -0.12, "CCSD(T) on a cluster": -0.1, "HSE06-D3(BJ)": -0.07, "rev-vdW-DF2": -0.07, "RPBE": -0.2, "ωB97M-V": -0.09}, {"member": "HI", "note": "Its own record lists a doubt.", "r²SCAN+rVV10": 0.74, "CCSD(T) on a cluster": 0.78, "HSE06-D3(BJ)": 0.56, "rev-vdW-DF2": 0.72, "RPBE": 0.8, "ωB97M-V": 0.73}, {"member": "SF₄", "note": "It's to the lowest product found. The path's own is -0.29 eV in r²SCAN+rVV10.", "r²SCAN+rVV10": -0.39, "CCSD(T) on a cluster": -0.42, "HSE06-D3(BJ)": -0.38, "rev-vdW-DF2": -0.36, "RPBE": -0.46, "ωB97M-V": -0.36}], "agreement": {"margin": 0.03, "all methods but CCSD(T) on a cluster and RPBE": {"on_each_member's_sign": {"agree": 7, "disagree": 0}, "on_each_pair's_order": {"agree": 20, "disagree": 0, "too_close_to_tell": 1}}, "all methods": {"on_each_member's_sign": {"agree": 7, "disagree": 0}, "on_each_pair's_order": {"agree": 20, "disagree": 0, "too_close_to_tell": 1}}, "HSE06-D3(BJ) against r²SCAN+rVV10": {"on_each_member's_sign": {"agree": 7, "disagree": 0}, "on_each_pair's_order": {"agree": 20, "disagree": 0, "too_close_to_tell": 1}, "mean_difference": -0.0471, "mean_absolute_difference_as_percent_of_the_mean_size": 15.9, "mean_absolute_difference_in_changes_between_members_as_percent_of_their_mean_size": 16.2}, "rev-vdW-DF2 against r²SCAN+rVV10": {"on_each_member's_sign": {"agree": 7, "disagree": 0}, "on_each_pair's_order": {"agree": 21, "disagree": 0}, "mean_difference": 0.0229, "mean_absolute_difference_as_percent_of_the_mean_size": 6.5, "mean_absolute_difference_in_changes_between_members_as_percent_of_their_mean_size": 6.0}, "ωB97M-V against r²SCAN+rVV10": {"on_each_member's_sign": {"agree": 7, "disagree": 0}, "on_each_pair's_order": {"agree": 21, "disagree": 0}, "mean_difference": 0.00714, "mean_absolute_difference_as_percent_of_the_mean_size": 3.6, "mean_absolute_difference_in_changes_between_members_as_percent_of_their_mean_size": 3.9}, "CCSD(T) on a cluster against r²SCAN+rVV10": {"on_each_member's_sign": {"agree": 7, "disagree": 0}, "on_each_pair's_order": {"agree": 21, "disagree": 0}, "mean_difference": 0.00571, "mean_absolute_difference_as_percent_of_the_mean_size": 7.1, "mean_absolute_difference_in_changes_between_members_as_percent_of_their_mean_size": 7.1}, "RPBE against r²SCAN+rVV10": {"on_each_member's_sign": {"agree": 7, "disagree": 0}, "on_each_pair's_order": {"agree": 21, "disagree": 0}, "mean_difference": -0.0214, "mean_absolute_difference_as_percent_of_the_mean_size": 10.7, "mean_absolute_difference_in_changes_between_members_as_percent_of_their_mean_size": 10.7}}}]}